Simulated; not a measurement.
{"material": "amorphous Si₇₃Ca₂₇ oxide", "family": "silicate glasses and oxynitrides", "design": {"base": "Si", "second": "Ca", "second_percent": 27, "third": null, "third_percent": 0, "fourth": null, "fourth_percent": 0, "nitrogen": 0}, "nominal_atomic_percent": {"Ca": 9.89, "O": 63.37, "Si": 26.74}, "method": "One cell of this glass, which learned potentials quenched from the melt and DFT then relaxed. One cell's values scatter about the glass's. Springs kept the hot anions from pairing. So fast a quench leaves more disorder than a real glass has, and the composition may really crystallise or unmix. VASP then calculated the cells in r²SCAN+rVV10 at one k-point, without spin. A cell counts as relaxed if no force is over 0.15 eV/Å. A learned potential proposes how the ions follow a strain or a field, and directions in which it slides are pinned. That can leave one cell's modulus a fifth too high. The moduli are Voigt's averages, an upper bound. Neighbours are counted within 1.32 times the cation's usual distance to its three nearest anions, and their means are over the cations. The mean bond length averages each kind of bond's median. The formation energy is from the elements' crystals and molecules, whose runs had their own cutoff and k-meshes, with no correction. The electrons' responses are plain r²SCAN's. The spectrum is of independent electrons on a finer mesh, with the empty bands raised by HSE06's shift. Tauc's line is fitted where α is 30,000 to 200,000 per cm, and no gap is given where it ends well below the cells' lowest transitions. The index is at 633 nm, from ε∞ in a finite field, with that spectrum's dispersion.", "check_against_measurements": {"summary": "Against measurements on dense films and bulk glasses of oxides and oxynitrides, this method's mean error, and its root-mean-square error in a change, were: density 1% low and 5% (45 cases); Young's modulus 18% low and 21% (29 cases); index 1% high and 3% (34 cases); dielectric constant κ 3% low and 37% (76 cases); Tauc gap 13% low and 23% (31 cases, and 1 with no value). Over amorphous materials of all sorts, they were 1% high and 2% for 50 bond lengths, and 1% high and 13% for 53 coordination numbers. No formation energy or thermal conductivity was compared.", "properties": {"density": {"bar": "met", "least_change_taken_as_resolved": "12%"}, "Young's modulus": {"bar": "missed, with an error in a change of 21% (23% among films), against a bar of 11% and 64% for predicting no change", "least_change_taken_as_resolved": "26%"}, "refractive index": {"bar": "missed, with an error in a change of 4.1% among films, against a bar of 3.5% and 19% for predicting no change", "least_change_taken_as_resolved": "7%"}, "dielectric constant κ": {"bar": "missed, with an error in a change of 37% (45% among films), against a bar of 15% and 90% for predicting no change", "least_change_taken_as_resolved": "57%"}, "Tauc gap": {"bar": "missed, with an error in a change of 23%, against a bar of 9% and 39% for predicting no change", "least_change_taken_as_resolved": "26%"}, "mean bond length": {"bar": "missed, with an error in a change of 2.7% among films, against a bar of 2% and 22% for predicting no change", "least_change_taken_as_resolved": "4%"}, "mean coordination number": {"bar": "missed, with an error in a change of 13% (15% among films), against a bar of 10% and 69% for predicting no change", "least_change_taken_as_resolved": "17%"}}}, "atoms_in_the_cell": {"Ca": 10, "O": 64, "Si": 27}, "density_g_per_cm3": 2.554, "youngs_modulus_gpa": 73.988, "mean_coordination": 4.459, "mean_bond_length_angstrom": 1.885, "formation_energy_ev_per_atom": -3.087, "bulk_modulus_gpa": 52.106, "shear_modulus_gpa": 29.283, "failures": [], "structure_from_the_learned_potential": {"cubic_cell_side_angstrom": 11.247, "positions_angstrom": {"Ca": [[8.126, 3.608, 4.187], [5.833, 0.765, 2.043], [9.709, 3.56, 0.494], [7.516, 6.387, 6.484], [5.794, 7.849, 8.742], [10.992, 9.195, 2.861], [7.684, 0.651, 10.054], [10.45, 6.029, 4.942], [7.641, 6.667, 2.561], [10.255, 11.111, 6.366]], "O": [[3.852, 7.823, 1.98], [4.922, 4.341, 0.745], [6.957, 1.411, 4.069], [7.381, 10.694, 0.73], [2.408, 8.246, 6.621], [2.415, 3.457, 0.878], [9.356, 4.69, 9.503], [9.209, 5.561, 1.501], [5.055, 7.464, 6.613], [1.354, 8.256, 9.805], [6.345, 2.022, 0.213], [11.092, 6.946, 2.958], [11.167, 3.646, 8.058], [2.116, 5.999, 11.121], [9.214, 2.353, 2.34], [9.308, 0.134, 3.966], [4.798, 8.157, 10.652], [3.332, 7.065, 4.535], [8.322, 5.954, 4.458], [7.074, 4.088, 6.179], [0.432, 1.964, 6.106], [11.031, 7.14, 0.306], [3.037, 1.003, 1.691], [3.407, 1.558, 4.948], [0.636, 9.844, 7.793], [11.159, 10.473, 10.349], [10.423, 3.779, 4.641], [3.041, 5.844, 6.957], [4.346, 10.167, 1.169], [6.24, 10.65, 8.102], [6.088, 1.749, 6.969], [6.677, 3.835, 2.237], [1.769, 3.416, 4.226], [9.871, 5.846, 7.124], [2.425, 10.573, 9.586], [0.352, 5.939, 9.2], [0.167, 1.469, 3.571], [1.351, 1.403, 8.475], [4.807, 10.872, 5.935], [4.044, 4.087, 5.355], [4.912, 4.005, 7.791], [2.167, 10.703, 5.808], [7.635, 8.516, 7.489], [9.638, 1.444, 10.713], [3.183, 1.717, 10.393], [10.399, 0.028, 1.584], [7.791, 10.632, 5.813], [4.248, 3.162, 3.041], [2.711, 5.523, 2.432], [2.412, 3.368, 7.254], [6.987, 10.232, 3.251], [3.963, 0.826, 8.106], [0.823, 1.503, 0.269], [7.435, 4.428, 11.01], [5.147, 5.81, 3.068], [3.719, 10.623, 3.575], [8.828, 8.685, 2.145], [8.832, 10.924, 8.122], [7.042, 5.937, 8.762], [1.665, 9.893, 1.964], [6.332, 8.398, 1.558], [7.242, 3.257, 8.725], [0.086, 9.224, 5.346], [0.349, 4.829, 1.387]], "Si": [[10.024, 1.084, 2.79], [3.625, 4.357, 6.901], [5.106, 4.35, 2.375], [5.265, 0.413, 7.269], [1.332, 9.392, 6.334], [7.72, 4.682, 9.408], [0.897, 6.843, 10.412], [10.482, 5.108, 8.371], [3.707, 6.655, 3.042], [7.531, 9.534, 1.815], [3.329, 3.04, 4.376], [6.345, 3.313, 7.336], [3.03, 10.621, 2.071], [1.947, 4.964, 1.112], [7.679, 10.084, 7.391], [2.359, 1.904, 0.526], [6.365, 3.55, 0.562], [4.824, 8.599, 0.896], [10.787, 0.511, 0.038], [3.568, 7.187, 6.17], [3.493, 11.206, 5.051], [10.649, 6.212, 1.617], [7.662, 0.02, 4.317], [1.03, 9.769, 9.401], [1.012, 2.642, 7.491], [0.34, 2.721, 4.599], [2.74, 0.833, 9.126]]}}, "structure_relaxed_by_dft": {"cubic_cell_side_angstrom": 11.238, "positions_angstrom": {"Ca": [[8.121, 3.622, 4.178], [5.828, 0.772, 2.042], [9.709, 3.56, 0.493], [7.509, 6.384, 6.468], [5.79, 7.808, 8.741], [10.983, 9.199, 2.876], [7.666, 0.669, 10.042], [10.438, 6.04, 4.937], [7.631, 6.682, 2.564], [10.248, 11.109, 6.374]], "O": [[3.857, 7.823, 1.984], [4.919, 4.364, 0.732], [6.943, 1.426, 4.075], [7.382, 10.704, 0.731], [2.415, 8.245, 6.615], [2.416, 3.454, 0.884], [9.362, 4.68, 9.499], [9.188, 5.556, 1.513], [5.064, 7.437, 6.603], [1.348, 8.245, 9.798], [6.299, 2.012, 0.198], [11.081, 6.954, 2.955], [11.157, 3.631, 8.043], [2.119, 5.988, 11.108], [9.194, 2.356, 2.33], [9.299, 0.153, 3.978], [4.803, 8.16, 10.64], [3.324, 7.053, 4.536], [8.319, 5.966, 4.448], [7.075, 4.084, 6.168], [0.442, 1.961, 6.087], [11.012, 7.115, 0.292], [3.034, 1.006, 1.698], [3.412, 1.558, 4.949], [0.633, 9.836, 7.791], [11.141, 10.461, 10.345], [10.413, 3.782, 4.634], [3.035, 5.836, 6.956], [4.343, 10.167, 1.17], [6.234, 10.644, 8.105], [6.08, 1.742, 6.95], [6.665, 3.814, 2.224], [1.776, 3.425, 4.221], [9.857, 5.831, 7.11], [2.422, 10.56, 9.591], [0.366, 5.925, 9.177], [0.172, 1.48, 3.55], [1.342, 1.392, 8.473], [4.806, 10.848, 5.926], [4.057, 4.083, 5.358], [4.915, 3.99, 7.799], [2.159, 10.704, 5.813], [7.626, 8.503, 7.492], [9.62, 1.45, 10.7], [3.183, 1.717, 10.385], [10.379, 0.026, 1.585], [7.782, 10.625, 5.818], [4.24, 3.163, 3.03], [2.725, 5.515, 2.429], [2.417, 3.355, 7.249], [6.986, 10.234, 3.254], [3.949, 0.817, 8.085], [0.818, 1.499, 0.27], [7.441, 4.398, 10.995], [5.157, 5.808, 3.074], [3.701, 10.604, 3.575], [8.829, 8.687, 2.148], [8.828, 10.919, 8.12], [7.037, 5.915, 8.755], [1.65, 9.888, 1.948], [6.331, 8.406, 1.562], [7.26, 3.236, 8.705], [0.08, 9.217, 5.345], [0.348, 4.83, 1.396]], "Si": [[10.01, 1.088, 2.787], [3.628, 4.349, 6.905], [5.099, 4.353, 2.368], [5.257, 0.408, 7.26], [1.331, 9.386, 6.333], [7.728, 4.661, 9.397], [0.899, 6.828, 10.395], [10.481, 5.094, 8.357], [3.714, 6.652, 3.043], [7.53, 9.54, 1.817], [3.336, 3.039, 4.374], [6.345, 3.303, 7.325], [3.019, 10.614, 2.069], [1.948, 4.959, 1.115], [7.672, 10.073, 7.395], [2.356, 1.902, 0.529], [6.349, 3.541, 0.549], [4.824, 8.601, 0.897], [10.769, 0.511, 0.039], [3.568, 7.178, 6.169], [3.488, 11.195, 5.049], [10.632, 6.211, 1.619], [7.652, 0.033, 4.326], [1.026, 9.759, 9.4], [1.017, 2.629, 7.481], [0.347, 2.727, 4.587], [2.738, 0.828, 9.12]]}}, "run_times": ["melt and quench on the learned potential PET-MAD-S 1.6 (with VASP's single points, to correct its pressure), 6 runs (101 atoms): 3,902 to 9,872 s each on 4 vCPUs (AMD EPYC, Intel Xeon).", "r²SCAN+rVV10 relaxation in VASP, 6 runs (101 atoms): 235 to 771 s each on 16 vCPUs (AMD EPYC, Intel Xeon).", "r²SCAN response to a field in VASP, 4 runs (101 atoms): 751 to 2,010 s each on 16 vCPUs (AMD EPYC, Intel Xeon).", "r²SCAN+rVV10 force constants in VASP, 4 runs (101 atoms): 552 to 826 s each on 16 vCPUs (AMD EPYC).", "r²SCAN+rVV10 elastic constants in VASP, 6 runs (101 atoms): 767 to 1,436 s each on 16 vCPUs (AMD EPYC, Intel Xeon).", "HSE06 levels in VASP, 4 runs (101 atoms): 152 to 303 s each on 16 vCPUs (AMD EPYC, Intel Xeon).", "r²SCAN optical spectrum in VASP, 4 runs (101 atoms): 386 to 849 s each on 16 vCPUs (AMD EPYC, Intel Xeon).", "r²SCAN response to a field in VASP (again, by damped steps, as the Born charges had missed their sum rule), 2 runs (101 atoms): 1,971 to 3,770 s each on 16 vCPUs (AMD EPYC)."]}